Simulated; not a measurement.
{"formula": "BaIrAl4", "space_group": "Pmma", "property": "relaxed structure and formation energy", "method": {"name": "r²SCAN", "program": "dft", "known_error": "On alloys and other crystals with few anions or none in our tests, it missed measured formation enthalpies by 0.05 eV per atom and volumes by 1.5% on average. Its competing phases and elements may have used any of our builds. Put on one zero, their energies agreed within 0.13 meV per atom in nine of ten, but about one magnetic run in fifty ended in another state."}, "notes": ["A learned potential took the relaxation's first steps, and DFT finished it. No distortion of lower symmetry was looked for, except any that an order of spins or orbitals brings, so the crystal may be unstable against one.", "The values with spin–orbit coupling rest on a further run, with no atom moved. All the others leave it out.", "The hull is built from a list of measured and predicted phases of these elements, in the same method. Most of those were relaxed by a learned potential and then loosely by DFT, which in a few left the potential's cell as it was.", "In our tests the cohesive energies of 22 transition metals missed by 0.4 eV per atom on average, and a compound carries its elements' errors in proportion.", "The states at the Fermi level are averaged over about 0.1 eV.", "A label such as Al1 counts that element's sites, in the structure's order.", "The formation energy is relative to bcc Ba, fcc Ir and fcc Al.", "Our list of phases has no other structure of this formula, so none was compared."], "values": {"formation_energy_eV_per_atom": -0.599, "energy_above_hull_meV_per_atom": 8, "cohesive_energy_eV_per_atom": 4.52, "band_gap_eV": 0.0, "states_at_fermi_level_per_eV_per_atom": 0.35, "unenhanced_sommerfeld_coefficient_mJ_per_K2_per_mol_of_atoms": 0.82, "density_g_per_cm3": 5.59, "volume_Å3_per_atom": 21.64, "magnetic_order": "none", "formation_energy_with_spin_orbit_eV_per_atom": -0.594, "band_gap_with_spin_orbit_eV": 0.0, "states_at_fermi_level_with_spin_orbit_per_eV_per_atom": 0.35, "dimensions_of_bonding": 3, "is_polar": false, "nearest_neighbours_Å": {"Ir–Al": 2.37, "Ba–Ir": 3.39}, "neighbours": {"Ba": "1 Ir at 3.39 Å, 12 Al at 3.43 to 3.73 Å and 4 Ba (2 at 4.16 and 2 at 4.27 Å)", "Ir": "8 Al (2 at 2.37, 4 at 2.60 and 2 at 2.70 Å) and 1 Ba at 3.39 Å", "Al1": "2 Ir at 2.37 Å (180° apart), 8 Al at 2.91 Å and 2 Ba at 3.73 Å", "Al2": "2 Ir at 2.70 Å, 8 Al (2 at 2.77, 4 at 2.91 and 2 at 2.99 Å) and 2 Ba at 3.43 Å", "Al3": "2 Ir at 2.60 Å, 5 Al at 2.77 to 2.99 Å and 4 Ba (2 at 3.52 and 2 at 3.71 Å)"}, "lowest_mixture_of_other_formulas": [{"formula": "BaIr2Al5", "space_group": "Immm", "share_of_atoms": 0.405, "formation_energy_eV_per_atom": -0.744, "structure_is_from": "Alexandria"}, {"formula": "BaIr2Al9", "space_group": "P6/mmm", "share_of_atoms": 0.393, "formation_energy_eV_per_atom": -0.625, "structure_is_by_analogy": true}, {"formula": "Ba7Al10", "space_group": "R-3m", "share_of_atoms": 0.202, "formation_energy_eV_per_atom": -0.299, "structure_is_from": "the Materials Project"}], "energy_above_that_mixture_meV_per_atom": 8}, "structure": {"cell": {"a": 7.97, "b": 4.158, "c": 7.836}, "sites": [["Ba", "2e", 0.25, 0, 0.4027], ["Ir", "2e", 0.25, 0, 0.8353], ["Al", "2a", 0, 0, 0], ["Al", "2f", 0.25, 0.5, 0.0551], ["Al", "4j", 0.073, 0.5, 0.7508]], "relaxed_in": "r²SCAN", "before_relaxation": {"source": "a calculated one, made by putting other elements into a structure from the Materials Project or the Crystallography Open Database and relaxing it with the learned potential PET-OMat", "space_group": "Pmma", "cell": {"a": 7.997, "b": 4.154, "c": 7.824}, "sites": [["Ba", "2e", 0.25, 0, 0.4013], ["Ir", "2e", 0.25, 0, 0.8318], ["Al", "2a", 0, 0, 0], ["Al", "2f", 0.25, 0.5, 0.053], ["Al", "4j", 0.0714, 0.5, 0.7431]]}}, "notes_on_the_results": {"notes": ["The relaxed crystal is itself among the listed phases, one built by analogy with a form of BaIrIn₄.", "No moments survive from a start with parallel spins."]}, "run_times": {"relaxation_and_ground_state": ["The learned potential PET-MAD, first guess at the structure, which DFT may not use (12 atoms): 11 s on 4 vCPUs (AMD EPYC).", "r²SCAN single point, 3 runs (12 atoms): from 13 s (144 k-points, light settings) to 19 s (144 k-points, spin-polarised, light settings) on 4 vCPUs (AMD EPYC), summing to 46 s.", "r²SCAN single point (12 atoms, 350 k-points): 7 s on 16 vCPUs (AMD EPYC).", "r²SCAN relaxation (12 atoms, 160 k-points, 6 steps): 10 s on 16 vCPUs (AMD EPYC).", "r²SCAN single point with band energies (12 atoms, 200 k-points, bands at 174 k-points): 12 s on 16 vCPUs (AMD EPYC).", "r²SCAN single point with density of states (12 atoms, 72 k-points, 576-point k-mesh for the density of states): 12 s on 16 vCPUs (AMD EPYC).", "r²SCAN+SOC single point with density of states (12 atoms, 72 k-points, 576-point k-mesh for the density of states): 21 s on 16 vCPUs (AMD EPYC).", "Together these used 20 vCPU-minutes."]}}